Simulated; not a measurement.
{"formula": "SrCu2GeSi", "space_group": "I4mm", "property": "optical response and colour of a metal", "method": {"name": "r²SCAN", "program": "dft", "known_error": "In our tests on 21 metals, its reflectance near 633 nm missed the measured one by 4 percentage points in the median, but by 19 to 28 in copper, TiN and AuAl₂, and in an earlier test by 38 in VN."}, "notes": ["The spectrum is that of independent particles, without local fields or spin–orbit coupling. The free electrons' damping isn't calculated, but taken as 0.1 eV. The transitions between bands are smeared by 0.1 eV, and their lifetimes, which would smooth peaks and dips, are left out.", "A reflectance is a flat surface's at normal incidence, and the colour is that of its mirror reflection in daylight. They and ε are means over polarisations. The film is free-standing and has that mean ε, and the sunlight is AM1.5G. The sphere is far smaller than the wavelength, and a value for a range is a mean over photon energy. The dip is the lowest clear local minimum from 390 to 750 nm, and its place is only rough.", "r²SCAN puts the filled d bands of Cu too high, so any transitions from them begin too low, in a true metal by some tenths of an eV.", "The lowest plasmon is taken as the first energy at which ε₁ rises through zero with an ε₂ under 2, or under 5 if that zero is sharp. The strongest peak of energy loss can lie far higher. Over 8 eV ε₁ often grazes zero, so the plasmon can be many eV wide, and another zero could have counted. Its energy hasn't been tested against measurement."], "values": {"unscreened_plasma_energy_of_free_electrons_eV": 5.85, "least_unscreened_plasma_energy_over_polarisations_eV": 5.39, "polarisation_of_plasmon_and_onset": "along c", "lowest_plasmon_eV": 14.25, "interband_onset_eV": null, "reflectance_percent": {"450 nm": 40, "550 nm": 39, "633 nm": 35, "650 nm": 37}, "permittivity_at_633_nm": {"ε1": 1.7, "ε2": 7.9}, "dip_in_reflectance": {"wavelength_nm": 610, "reflectance_percent": 34}, "interband_ε2": {"0.5 eV": 23, "0.75 eV": 16, "1 eV": 11, "1.25 eV": 8.8, "1.5 eV": 7.6, "2 eV": 7.6, "3 eV": 13, "5 eV": 8.0}, "colour_CIELAB": {"L*": 68, "a*": -3, "b*": -3, "C*": 4}, "sunlight_absorbed_by_an_opaque_piece_percent": 44, "daylight_through_a_10_nm_film_percent": 41, "width_of_hyperbolic_range_eV": 0.0, "absorption_of_a_small_sphere_in_water_um2_per_um3": {"400 to 700 nm": 18, "700 to 1350 nm": 11}, "mean_interband_ε2_from_800_to_2500_nm": 12}, "structure": {"cell": {"a": 4.21, "c": 10.047}, "sites": [["Sr", "2a", 0, 0, 0], ["Cu", "4b", 0, 0.5, 0.2464], ["Ge", "2a", 0, 0, 0.3778], ["Si", "2a", 0, 0, 0.6295]], "relaxed_in": "r²SCAN", "starting_structure": "a calculated one from the Open Quantum Materials Database"}, "ground_state": {"method": "r²SCAN", "program": "dft", "energy_above_hull_meV_per_atom": 29, "magnetic_order": "none"}, "notes_on_the_results": {"notes": ["The free electrons' plasma energy is 5.85 eV (5.4 across c and 6.7 along c). The plasmon is given for light polarised along c, where the crystal conducts best. That polarisation's ε₁ first rises through zero at 1.99 eV, but with an ε₂ of 7.2 that is too damped to count as a plasmon. The lowest zero that is sharp, or has little loss, is the plasmon at 14.25 eV.", "Up to 8 eV, the mean ε₂ of the transitions between bands has local peaks of 13 at 3.0 eV and 12 at 4.0 eV. For light polarised along c, the ε₂ of the transitions between bands is already over 1 at 0.3 eV, the lowest energy that is looked at, so no onset is given. A clear window, in which it stays under 1 just above the plasmon, is looked for only where the plasmon lies under 5 eV.", "At 633 nm, by axis, ε is 2.8 + 8.4i across c and −0.60 + 6.9i along c. Depending on the polarisation, it reflects 34% across c and 38% along c, a contrast of 4 points.", "Between 0.5 and 5 eV, a small sphere of it in water absorbs with its most prominent peak at 1.80 eV, where its cross-section for each volume is 22 μm² per μm³ and ε is −4.5 + 6.1i for the polarisation that absorbs most. By 5 eV that cross-section has risen further, to 64. The sphere's plasmon needs ε₁ near −3.5 and a small ε₂.", "From 2.49 eV to 3.24 eV, ε₁ is negative for one polarisation and positive for another, and that is the widest of several such stretches. But to count as hyperbolic it has to be larger in size than ε₂ in both, and no such range is 0.05 eV wide. Within that stretch it comes nearest at 3.12 eV, where ε is 2.1 + 14i across c and −1.4 + 11i along c."]}, "run_times": {"this_property": ["r²SCAN single point with independent-particle optics (5 atoms, 600 k-points, 32 empty bands, k·p interpolation between the k-points): 4.5 min on 4 vCPUs (AMD EPYC)."]}}